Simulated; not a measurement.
{"formula": "LaGaO3", "space_group": "Pnma", "property": "the gap, split-off energies, and Rashba and valley splittings of an insulator", "method": {"name": "a study of the band edges with spin–orbit coupling, starting from the crystal as relaxed in r²SCAN", "program": "dft", "settings": {"functional": "r2SCAN"}, "run_in": "r²SCAN with spin–orbit coupling", "as_run": ["The DFT code calculated the crystal again in r²SCAN with spin–orbit coupling, self-consistently and with no atom moved."], "in_general": "The DFT code finds the band edges self-consistently with spin–orbit coupling, on the ground state's structure. A Rashba or other linear coefficient is half the slope at which the spins' branches part, from where time reversal joins them. In r²SCAN, split-off energies lie typically 5% under the measurements in Carrier and Wei (arXiv:cond-mat/0403409). One giant Rashba splitting matches Sakano's photoemission (arXiv:1205.3005). The gaps are too narrow. The DFT code gives the levels and spins. Our own scripts take their differences and slopes, and take the crystal field out of a split-off energy by Hopfield's model."}, "notes": ["The DFT code calculated the crystal again in r²SCAN with spin–orbit coupling, self-consistently and with no atom moved.", "The crystal has an inversion, which with time reversal keeps every level twofold, so no band's spins are split."], "structure": {"cell": {"a": 5.501, "b": 7.782, "c": 5.522}, "sites": [["La", "4c", 0.0203, 0.25, 0.4947], ["Ga", "4a", 0, 0, 0], ["O", "4c", -0.0086, 0.25, 0.9307], ["O", "8d", 0.2261, 0.5371, 0.7267]], "relaxed_in": "r²SCAN", "starting_structure": "a measured one from the Crystallography Open Database"}, "values": {"band_gap_with_spin–orbit_coupling_in_r²SCAN_in_eV": 4.39, "split-off_energy_of_the_valence_edge_in_r²SCAN_in_eV": null, "spin_splitting_at_the_valence_edge_in_r²SCAN_in_meV": 0, "linear_coefficient_of_the_valence_edge's_spin_splitting_in_r²SCAN_in_eV_Å": 0, "share_of_Rashba's_pattern_in_the_valence_edge's_spins_in_r²SCAN_in_%": 0, "share_of_the_valence_edge's_spins_on_one_axis_in_r²SCAN_in_%": null, "overall_share_of_the_valence_edge's_spins_on_one_axis_in_r²SCAN_in_%": null, "split-off_energy_of_the_conduction_edge_in_r²SCAN_in_eV": null, "spin_splitting_at_the_conduction_edge_in_r²SCAN_in_meV": 0, "linear_coefficient_of_the_conduction_edge's_spin_splitting_in_r²SCAN_in_eV_Å": 0, "share_of_Rashba's_pattern_in_the_conduction_edge's_spins_in_r²SCAN_in_%": 0, "share_of_the_conduction_edge's_spins_on_one_axis_in_r²SCAN_in_%": null, "overall_share_of_the_conduction_edge's_spins_on_one_axis_in_r²SCAN_in_%": null, "valley_splitting_of_the_valence_edge_in_r²SCAN_in_meV": 0}, "notes_on_the_results": {"notes": ["Band gap with the coupling: 4.39 eV, indirect, from the zone-boundary point k = (0.5, 0, 0.5) to Γ, against 4.39 eV without it. Here k is in the reciprocal axes of the conventional cell.", "Without the coupling, neither edge is a threefold level that lies clear of the other bands, so no split-off energy is given."]}, "run_times": {"this_calculation": ["r²SCAN+SOC single point with band energies (20 atoms, 36 k-points, with a search for the band edges over many further k-points): 8.1 min on 16 vCPUs (Intel Xeon)."]}}